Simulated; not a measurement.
{"formula": "Tl2TiCl4F2", "space_group": "C2/m", "property": "orbital make-up of the electronic states", "method": {"name": "r²SCAN+rVV10, with Löwdin's projections of the states", "program": "our DFT code", "known_error": "In our tests on 61 crystals, our DFT code and VASP agreed within 0.05 eV on a centre and 1 point on a share nine times in ten, but another choice of orbitals often changes a share by 10 to 60% of itself, and typically moves a centre by 0.1 eV, or by 0.3 for an early metal's d and 0.7 for a metal's p."}, "notes": ["Our DFT code projects the states on free atoms' orbitals, made orthogonal by Löwdin's method, and our own script averages over energy, so counts and shares are approximate.", "A shell's centre is the mean energy of the middle 80% of its filled states, over all its element's atoms, and its marks are the means around their 10% and 90% points. Its count includes its share of the bonds, so a formally empty shell has one too.", "What a shell has below the lowest energy that is counted, as in the 2s bands of N, O and F, is left out, so its count can be short.", "Energies are from the valence-band top, and states are counted down to −12 eV, or −17 for Tl 6s. A shell may have gaps between its marks, so its centre is a mean and needn't be a level. Weight in a distant band can pull a mark far out, and the centre too.", "The shares of the highest filled and the lowest empty state are means over any states that are degenerate with them. Those within 0.3 eV can differ, since a flatter band nearby can outweigh that state.", "The rest of the states lies in shells that aren't named, such as most elements' outer s, or in no orbital, as between the atoms. Most metals' empty p shells aren't projected on, so their neighbours' counts and shares take in part of that weight.", "These states are calculated without spin–orbit coupling, which would split Tl 6p.", "The remaining notes are on the crystal's structure and ground state.", "The gap of a halide in r²SCAN+rVV10 is typically 25 to 35% too narrow, by our tests."], "structure": {"cell": {"a": 10.909, "b": 6.882, "c": 5.45, "beta": 99.96}, "sites": [["Tl", "4i", 0.3314, 0, 0.6883], ["Ti", "2a", 0, 0, 0], ["Cl", "8j", 0.0995, 0.2454, 0.8007], ["F", "4i", 0.132, 0, 0.2586]], "relaxed_in": "r²SCAN+rVV10", "starting_structure": "a calculated one from the Alexandria database"}, "values": {"filled_shells": {"Tl 6s": {"electrons_per_atom": 1.9, "centre_eV": -2.44, "lower_mark_eV": -4.6, "upper_mark_eV": -0.2}, "Tl 6p": {"electrons_per_atom": 0.5, "centre_eV": -2.46, "lower_mark_eV": -4.2, "upper_mark_eV": -0.9}, "Ti 3d": {"electrons_per_atom": 2.0, "centre_eV": -3.33, "lower_mark_eV": -4.8, "upper_mark_eV": -1.4}, "Cl 3p": {"electrons_per_atom": 5.4, "centre_eV": -1.7, "lower_mark_eV": -3.6, "upper_mark_eV": -0.5}, "F 2p": {"electrons_per_atom": 5.5, "centre_eV": -3.58, "lower_mark_eV": -4.9, "upper_mark_eV": -2.0}}, "shares_within_0.3_eV_of_the_valence_band_top_percent": {"Cl 3p": 62, "Tl 6s": 32, "Ti 3d": 2, "F 2p": 2, "Tl 6p": 1, "the rest": 1}, "shares_within_0.3_eV_of_the_conduction_band_bottom_percent": {"Ti 3d": 82, "Cl 3p": 13, "Tl 6p": 3, "Tl 6s": 1, "the rest": 1}, "shares_of_the_highest_filled_state_percent": {"Cl 3p": 61, "Tl 6s": 37, "F 2p": 2, "Tl 6p": 1, "the rest": 1}, "shares_of_the_lowest_empty_state_percent": {"Ti 3d": 85, "Cl 3p": 7, "Tl 6p": 6, "the rest": 1}}, "ground_state": {"method": "r²SCAN+rVV10", "program": "our DFT code", "energy_above_hull_meV_per_atom": 13, "magnetic_order": "none"}, "run_times": {"this_property": ["Our DFT code, r²SCAN+rVV10 single point with density of states (9 atoms, 5×5×5 k-mesh, 1,100-point k-mesh for the density of states): 39 s on 16 vCPUs (Intel Xeon)."]}}